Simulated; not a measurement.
{"formula": "Bi2O2Te", "space_group": "I4/mmm", "property": "thermal expansion", "method": {"name": "the quasi-harmonic approximation to first order (Grüneisen's relation), by finite displacements in r²SCAN", "program": "The DFT code for the forces and stresses, with our own scripts for the phonons and their sums", "known_error": "In our test of r²SCAN on 31 insulators without moments, mostly simple and all bonded in three dimensions, which left out unsettled results, the mean coefficient near 300 K was typically 9% from the measured one, and nine in ten were within 20%."}, "notes": ["Wavevectors q are in the reciprocal axes of the conventional cell.", "The vibrations are calculated without spin–orbit coupling, which can shift them with such heavy atoms.", "The remaining notes are on the crystal's structure and ground state.", "Without spin–orbit coupling, the gap in r²SCAN of a compound of Pb, Bi or Po can be far wider than the real one, as it is in PbTe and Bi₂Te₃.", "With spin–orbit coupling a gap in r²SCAN is usually too narrow, so it needn't be nearer the real one than the gap without."], "caution": "Some of these results are doubtful; see the notes after them.", "values": {"mean_linear_expansion_at_300_K_1e-6_per_K": null}, "structure": {"cell": {"a": 3.989, "c": 12.79}, "sites": [["Bi", "4e", 0, 0, 0.3458], ["O", "4d", 0, 0.5, 0.25], ["Te", "2a", 0, 0, 0]], "relaxed_in": "r²SCAN", "starting_structure": "a calculated one from the Materials Project"}, "ground_state": {"method": "r²SCAN", "program": "dft", "energy_above_hull_meV_per_atom": 0, "magnetic_order": "none"}, "notes_on_the_results": {"notes": ["The expansion isn't settled, since at the wavevectors that were sampled some modes change so steeply with strain that by 300 K the terms which this first-order theory leaves out are large. The mode most at fault lies at 17 cm⁻¹, with 62% of its kinetic energy on Bi, and has a Grüneisen parameter of 84.4. Taken at face value it gives a mean linear coefficient of 38.2 × 10⁻⁶/K. The numbers that follow may be far off, and aren't counted as results. The phonons are frozen waves at 7 special wavevectors, in supercells of up to 20 atoms, with the crystal pulled and pushed by up to 0.8%. The wavevectors were chosen by the learned potentials PET-OMAD and PET-MAD, which give 39.6 and 18.1 × 10⁻⁶/K for the mean coefficient at 300 K, on structures that the potentials relaxed and DFT didn't.", "At 300 K the mean linear coefficient is 38.2 × 10⁻⁶/K: 25.8 across c and 63.1 along c. The mean coefficient is 34.4 at 100 K and 37.3 at 200 K. By 400 K its length along an axis has changed by over 1.7%, beyond which this first-order theory isn't trusted. At face value, and if the crystal stays solid, it gives 38.7 at 400 K, 38.9 at 500 K, 39.1 at 700 K, 39.2 at 1000 K, 39.3 at 1300 K and an average of 39.0 from 300 to 1000 K, which isn't counted as a result. The modes and the stiffness are kept as at 0 K, so above 300 K a real crystal's coefficient usually rises further than these do.", "At 300 K the coefficient is the mean Grüneisen parameter, 4.66, times the heat capacity, 1.85 J/(K cm³), over three times the bulk modulus, 75.4 GPa by Reuss's bound, all at the volume that zero-point motion gives at 0 K. The first two multiply to the thermal pressure coefficient, by which the pressure rises at fixed volume: 8.65 MPa/K. The full quasi-harmonic approximation, which lets the crystal soften as it swells, runs away by 300 K. Here the full approximation takes each frequency as a straight line in the strain. In our test on seven cubic crystals, a fifth to a third of its rise over the first-order value came from that simplification.", "The lowest third of the modes, at 51 cm⁻¹ on average and with 71% of their kinetic energy on Bi, have a Grüneisen parameter of 10.18, and add 30.2 × 10⁻⁶/K to the mean coefficient. For the middle third (135 cm⁻¹ on average, 21% on O, which may mix unlike modes) those are 1.86 and 5.3, and for the highest (350 cm⁻¹, 98% on O) 1.13 and 2.7. Each parameter may be off by 0.4 or more. The electrons add 0.1 × 10⁻⁶/K to the mean coefficient. No mode at these wavevectors has a negative Grüneisen parameter.", "If the cell were held, the thermal pressure would grow by 8.38 across c and 8.90 along c, in MPa/K. The compliances that turn that into strain, at the volume of 0 K, are S₁₁ + S₁₂ = 5.67, S₁₃ = −2.45 and S₃₃ = 11.7 per TPa.", "Zero-point motion changes the static crystal's volume by +0.62%, and warming to 300 K by a further +3.04%, which makes 21.10 Å³ per atom. That takes the bulk modulus from the static crystal's 77.3 GPa to 66.3. The heat capacity at 300 K is 22.9 J/(K·mol of atoms) at constant volume, and 26.5 at constant pressure.", "The calculated modes' frequencies follow, in cm⁻¹ at the volume of 0 K, with each one's Grüneisen parameter under an even pressure in brackets. At the zone-boundary point q = (0, 0, 1), which stands for 6.2% of the zone: 2 × 21 (9.55), 2 × 32 (22), 64 (2.61), 2 × 68 (1.51), 97 (1.51), 150 (0.96), 2 × 237 (2.14), 341 (0.94), 2 × 388 (1.19), 463 (1.16). At q = (1/4, 0, 3/4), which stands for 25.0% of the zone: 18 (82), 35 (5.49), 44 (3.70), 46 (11), 61 (1.92), 65 (2.68), 80 (3.01), 112 (1.49), 132 (1.24), 271 (1.76), 291 (1.32), 337 (0.98), 352 (1.02), 375 (1.24), 414 (0.98). At q = (1/2, 0, 1/2), which stands for 12.5% of the zone: 38 (18), 39 (6.63), 55 (3.01), 61 (6.95), 62 (1.56), 65 (2.51), 90 (2.53), 123 (1.25), 140 (1.24), 309 (1.00), 323 (1.39), 327 (1.05), 335 (1.38), 360 (0.98), 379 (1.05). At q = (1/4, 1/4, 1/2), which stands for 12.5% of the zone: 38 (13), 42 (5.42), 44 (6.81), 73 (3.87), 74 (2.52), 82 (3.09), 94 (1.30), 108 (1.23), 139 (1.09), 213 (2.34), 320 (1.04), 324 (1.01), 338 (1.28), 381 (1.06), 415 (0.98). At q = (1/4, 1/4, 1), which stands for 12.5% of the zone: 29 (33), 48 (2.93), 51 (3.46), 75 (0.68), 76 (4.33), 77 (4.16), 93 (1.89), 106 (1.12), 136 (1.04), 214 (2.42), 325 (1.01), 328 (1.03), 338 (1.26), 360 (1.12), 411 (0.99). At q = (1/2, 1/4, 1/4), which stands for 25.0% of the zone: 45 (6.43), 53 (5.50), 65 (4.98), 71 (2.63), 74 (2.70), 86 (2.90), 96 (1.46), 134 (1.11), 139 (1.12), 259 (1.59), 268 (1.58), 308 (1.13), 309 (1.13), 402 (0.95), 410 (0.99). At q = (1/2, 1/2, 0), which stands for 6.2% of the zone: 47 (7.14), 63 (2.48), 66 (2.86), 76 (4.18), 93 (1.61), 94 (1.97), 94 (2.22), 145 (0.91), 151 (0.80), 243 (1.65), 247 (1.61), 271 (1.32), 274 (1.34), 406 (0.97), 435 (0.89).", "In DFT the crystal has no imaginary mode at the wavevectors that were calculated for these numbers, near the volume that zero-point motion gives it. The electrons are smeared by 0.25 eV, which can hide an instability that comes from states near the Fermi level. The crystal is stable throughout the zone in the learned potentials PET-OMAD and PET-MAD, on structures that the potentials relaxed and DFT didn't. Left out are defects, melting and other changes of phase, and any anharmonicity beyond the modes' shift with strain.", "A separate calculation of its harmonic spectrum, by frozen waves, found no imaginary mode at its own wavevectors.", "The remaining notes are on the crystal's structure and ground state.", "Spin–orbit coupling takes the ground state's density of states at the Fermi level from 0.00 to 0.03 per eV per atom."]}, "run_times": {"this_property": ["The learned potential PET-OMAD, relaxation, and quasi-harmonic phonons in supercells (5-atom unit cell): 63 s on 4 vCPUs (AMD EPYC).", "The learned potential PET-MAD, relaxation, and quasi-harmonic phonons in supercells (5-atom unit cell): 76 s on 4 vCPUs (AMD EPYC).", "The learned potential PET-OMat, relaxation, and quasi-harmonic phonons in supercells (5-atom unit cell): 65 s on 4 vCPUs (AMD EPYC).", "r²SCAN single point, 32 runs: from 17 s (5 atoms, 972 k-points) to 69 s (10 atoms, 144 k-points) on 4 vCPUs (Intel Xeon), summing to 22 min.", "r²SCAN single point, 108 runs: from 6 s (10 atoms, 160 k-points) to 72 s (20 atoms, 80 k-points) on 16 vCPUs, summing to 40 min.", "Together these used 12 vCPU-hours."]}}